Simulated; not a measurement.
{"formula": "HgS", "space_group": "F-43m", "property": "Seebeck coefficient against doping and temperature", "of": {"carriers": "electrons"}, "method": {"name": "Boltzmann equation at a constant relaxation time, on HSE06's bands with spin–orbit coupling, as our own script fitted them to its levels and r²SCAN's", "program": "The DFT code and BoltzTraP2 26.3.1", "known_error": "In our tests on five undoped semimetals at 300 K, it had the wrong sign in two, and missed the measured coefficients by 8 to 79 μV/K, while it gave another, Fe₂VAl, a false gap of about 1 eV. In later tests with the DFT code on ScAs and WSi₂, whose bands overlap by over 1 eV, it had the right signs, and missed their small coefficients by up to 7 μV/K. In our tests on 16 doped crystals with gaps under 1 eV in r²SCAN, it missed 66 measured coefficients by 20 μV/K in the median, and nine in ten by under 70."}, "notes": ["BoltzTraP2 interpolated the bands from 120 k-points that symmetry leaves distinct, and misses further points near the edges by about 3 meV.", "The undoped values hang on the gap, and the coefficient above all on the assumption that electrons and holes have the same relaxation time. At 300 K they hold only for a perfect crystal, since a real one's defects can outnumber so few carriers.", "Each mass is that of one parabolic band with as many electrons and the same conductivity or Seebeck coefficient. Those are of the electrons alone, and count the undoped crystal's own among them.", "While one sign of carrier conducts, the coefficient depends on how the relaxation time changes with energy, and not on its length. The second set of values has scattering in proportion to the density of states, which in doped crystals missed measurements by more, nearly always falling short, and sometimes had the wrong sign.", "Doping only moves the Fermi level in the static crystal's bands, which is crude at 10²¹ per cm³. Phonon drag and polarons are left out, and whether the crystal can be so doped or so heated isn't calculated.", "The remaining notes are on the crystal's structure and ground state.", "A real form can lie above another if it is made at high pressure or temperature. DFT can also misrank two forms, as r²SCAN puts rutile above anatase, and hcp Co above bcc."], "caution": "Some of these results are doubtful; see the notes after them.", "values": {"net_doping_per_cm3": [1e+18, 1e+19, 1e+20, 1e+21], "seebeck_coefficient_microvolt_per_K": {"300 K": [-129, -44, null, null], "600 K": [-206, -88, null, null], "900 K": [-156, -126, null, null]}, "seebeck_coefficient_with_scattering_by_density_of_states_microvolt_per_K": {"300 K": [-73, -8, null, null], "600 K": [-138, -24, null, null], "900 K": [-131, -47, null, null]}, "conductivity_over_relaxation_time_1e18_per_ohm_m_s": {"300 K": [0.46, 2.9, null, null], "600 K": [0.42, 2.8, null, null], "900 K": [0.8, 2.6, null, null]}, "undoped_seebeck_coefficient_microvolt_per_K": {"300 K": -494, "600 K": -220, "900 K": -139}, "undoped_seebeck_coefficient_with_scattering_by_density_of_states_microvolt_per_K": {"300 K": -537, "600 K": -236, "900 K": -148}, "undoped_conductivity_over_relaxation_time_1e18_per_ohm_m_s": {"300 K": 0.0015, "600 K": 0.13, "900 K": 0.67}, "undoped_carriers_of_each_sign_per_cm3": {"300 K": 2700000000000000.0, "600 K": 3e+17, "900 K": 1.9e+18}, "fermi_level_above_the_conduction_band_bottom_eV": {"300 K": [0.06, 0.25, null, null], "600 K": [0.03, 0.23, null, null], "900 K": [0.04, 0.2, null, null]}, "conductivity_mass_in_electron_masses": {"300 K": [0.061, 0.096, null, null], "600 K": [0.072, 0.1, null, null], "900 K": [0.09, 0.11, null, null]}, "seebeck_mass_in_electron_masses": {"300 K": [0.05, 0.069, null, null], "600 K": [0.056, 0.072, null, null], "900 K": [0.066, 0.077, null, null]}, "highest_power_factor_over_relaxation_time_1e10_W_per_m_K2_s": {"300 K": 0.77, "600 K": 2.2, "900 K": 4.3}, "doping_at_that_power_factor_per_cm3": {"300 K": 9e+17, "600 K": 5e+18, "900 K": 2e+19}, "seebeck_coefficient_at_that_power_factor_microvolt_per_K": {"300 K": -134, "600 K": -119, "900 K": -98}, "with_a_coefficient_of_at_least_100_microvolt_per_K": {"highest_power_factor_over_relaxation_time_1e10_W_per_m_K2_s": {"900 K": 4.3}, "doping_at_that_power_factor_per_cm3": {"900 K": 2e+19}, "seebeck_coefficient_at_that_power_factor_microvolt_per_K": {"900 K": -101}}, "gap_of_these_bands_eV": 0.37}, "structure": {"cell": {"a": 5.895}, "sites": [["Hg", "4a", 0, 0, 0], ["S", "4c", 0.25, 0.25, 0.25]], "relaxed_in": "r²SCAN+rVV10", "starting_structure": "a measured one from the Crystallography Open Database"}, "ground_state": {"method": "r²SCAN+rVV10", "program": "dft", "energy_above_hull_meV_per_atom": 42, "magnetic_order": "none"}, "notes_on_the_results": {"notes": ["The bands are r²SCAN's, corrected by a fit to HSE06's own levels at 78 k-points. Near the edges the fit misses a point that is left out of it by about 12 meV, on average.", "The bands have a gap of 0.37 eV, against a gap of 0.04 eV in r²SCAN with spin–orbit coupling.", "Within 0.3 eV of their bottom, the conduction bands have minima at Γ (one valley). Near the valence band's top the fit misses one of HSE06's own levels by 47 meV.", "If the real crystal has a gap, even HSE06 may leave it too narrow or closed, since the structure was relaxed without one, which can move the bonds that set it.", "The undoped crystal's own electrons and holes change the coefficient by 10 μV/K or more up to 10¹⁸ per cm³ at 600 K and up to 10¹⁸ at 900 K, and the second set's often at heavier doping and lower temperature too. Those values hang on the gap, and on giving electrons and holes the same relaxation time.", "A null Seebeck coefficient at one doping is where the Fermi level would lie over 0.5 eV beyond the gap, which wasn't calculated.", "The highest power factor is sought among the dopings of 10¹⁷ to 10²¹ per cm³ that give the coefficient the carriers' own sign, and leave the Fermi level within 0.5 eV of the gap. At 900 K its coefficient is under 100 μV/K in size, so the carriers' own conduction of heat would leave a poor thermoelectric.", "The remaining notes are on the crystal's structure and ground state.", "The crystal lies 42 meV per atom above another structure of this formula, a measured one (COD 9012082) in space group P3_221.", "The ground state's bands, in r²SCAN+rVV10, touch or overlap only slightly, and that functional can close a real gap."]}, "run_times": {"this_property": ["r²SCAN single point, 2 runs (2 atoms): 3 s (6×6×6 k-mesh) and 6 s (16×16×16 k-mesh) on 4 vCPUs (AMD EPYC).", "r²SCAN single point with band energies, 3 runs (2 atoms, 1,024 k-points): from 3 s (bands at 2 k-points) to 8 s (bands at 413 k-points) on 4 vCPUs (AMD EPYC), summing to 17 s.", "r²SCAN+SOC single point with band energies, 5 runs (2 atoms, 1,024 k-points): from 5 s (bands at 10 k-points) to 8 s (bands at 56 k-points) on 4 vCPUs (AMD EPYC), summing to 34 s.", "Gaussian-process model of a hybrid's correction to the bands, 4 runs: 1 to 2 s each on 4 vCPUs (AMD EPYC), summing to 5 s.", "HSE06+SOC single point with band energies, 3 runs (2 atoms, 5×5×5 k-mesh, light settings): from 22 s (bands at 20 k-points) to 30 s (bands at 28 k-points) on 16 vCPUs (AMD EPYC), summing to 78 s.", "BoltzTraP2, band interpolation and Boltzmann transport (2 atoms, 8 bands, 120 irreducible k-points): 18 s on 4 vCPUs (AMD EPYC).", "BoltzTraP2, band interpolation and search for valleys (2 atoms, 8 bands, 120 irreducible k-points): 26 s on 4 vCPUs (AMD EPYC).", "Together these used 28 vCPU-minutes."]}}